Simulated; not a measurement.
{"formula": "InGaSn6", "space_group": "P4/mmm", "property": "plasma frequency and Fermi velocity", "method": {"name": "r²SCAN", "program": "The DFT code and BoltzTraP2 26.3.1", "known_error": "In our tests on 28 metals, its plasma frequencies missed the measured ones by 13% in the median and were mostly too high, most of all in the magnets Fe and FeSn, at 1.7 and 2.6 times the measured."}, "notes": ["BoltzTraP2 interpolated the bands from 11313 irreducible k-points. The sums over the Fermi surface are at 300 K, without spin–orbit coupling. The plasma frequency is Drude's, unscreened. All electrons are taken to have one mean free path λ, which isn't calculated. Correlations that make electrons heavier are left out.", "The remaining notes are on the crystal's structure and ground state.", "r²SCAN puts grey tin, the reference for Sn, about 0.1 eV per atom too far below white tin, the metal (against the real difference in Mehl et al., arXiv:2010.07168). So a metal's formation energy can be about 0.1 eV too high for each Sn atom, as our fit to measured intermetallics also finds, with a wide scatter. That changes its energy above the hull only where elemental Sn is a competing phase."], "values": {"plasma_frequency_eV": 8.93, "rms_fermi_velocity_1e5_m_per_s": 12.7, "resistivity_times_mean_free_path_1e-16_ohm_m2": 8.19, "lowest_plasma_frequency_eV": 8.89, "highest_plasma_frequency_eV": 8.96, "resistivity_times_mean_free_path_along_best_axis_1e-16_ohm_m2": 8.01, "resistivity_times_mean_free_path_along_worst_axis_1e-16_ohm_m2": 8.58}, "structure": {"cell": {"a": 5, "c": 8.36}, "sites": [["In", "1a", 0, 0, 0], ["Ga", "1b", 0, 0, 0.5], ["Sn", "1c", 0.5, 0.5, 0], ["Sn", "1d", 0.5, 0.5, 0.5], ["Sn", "4i", 0, 0.5, 0.2584]], "relaxed_in": "r²SCAN", "starting_structure": "a calculated one from the Alexandria database"}, "ground_state": {"method": "r²SCAN", "program": "dft", "energy_above_hull_meV_per_atom": 211, "magnetic_order": "none"}, "notes_on_the_results": {"notes": ["The plasma frequency is 8.96 eV in the ab plane and 8.89 along c, with a root mean square of 8.93. On their own k-mesh, these sums have 0.50 states per eV and atom at the Fermi level.", "The resistivity times λ is 8.01 × 10⁻¹⁶ Ω m² in the ab plane and 8.58 along c, with a harmonic mean of 8.19."]}, "run_times": {"this_property": ["r²SCAN single point with band energies, 2 runs (8 atoms, 216 k-points): 11 s (bands at 50 k-points) and 14 s (bands at 105 k-points) on 4 vCPUs (AMD EPYC).", "r²SCAN single point with band energies, 16 runs (8 atoms, 216 k-points): from 10 s (bands at 320 k-points) to 74 s (bands at 2,262 k-points) on 16 vCPUs, summing to 7.4 min.", "BoltzTraP2, band interpolation and Boltzmann transport, 5 runs (8 atoms, 7 bands): from 12 s (630 irreducible k-points) to 30 s (1,568 irreducible k-points) on 4 vCPUs (AMD EPYC), summing to 84 s.", "BoltzTraP2, band interpolation and Boltzmann transport, 2 runs (8 atoms, 7 bands): 98 s (4,180 irreducible k-points) and 11 min (11,313 irreducible k-points) on 32 vCPUs (AMD EPYC).", "Together these used 9.1 vCPU-hours."]}}